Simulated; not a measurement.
{"formula": "YF3", "space_group": "P-3c1", "property": "point defect", "of": {"defect": "interstitial F"}, "method": {"name": "r²SCAN supercell at one k-point, searched from several starting structures in PBEsol, relaxed in VASP, given its energies by single points in our DFT code, corrected for its size, and set against HSE06's band edges", "program": "VASP 6.6.1 for the supercells' structures, with our DFT code for their energies, our DFT code for the band edges and the permittivity, and pydefect 0.10.1 for the correction", "known_error": "This sort of defect wasn't checked systematically, but donors' levels deeper than 0.1 eV were 0.4 eV from measured ones on average, and anion vacancies' 0.6 eV; formation energies were 0.5 eV off for Schottky and Frenkel pairs, nearly all in halides, and a like calculation of neutral oxygen vacancies was 0.8 eV off. All those tests but the oxygen vacancies' had VASP's energies for the supercells, and not our DFT code's. The cells weren't relaxed again in our DFT code, which would usually change the energies only slightly. A capture's relaxation and emission peak are more sensitive to that."}, "notes": ["Charges from +1 to −1 were calculated, in a supercell of 72 atoms whose images lie 9.7 Å apart. There, at one mean-value k-point, away from Γ, VASP relaxed twelve defect structures with PBEsol, and then, with r²SCAN, the best at each charge that the defect held. A relaxation stops, often at its first step in the second functional, once it is predicted to gain under 4 meV more in the first or 8 meV in the second, and that gain is counted. One that runs out of steps may have up to 50 meV left. The size correction (after Kumagai and Oba) uses a static permittivity of 12.5 to 14.4 by axis.", "The remaining notes are on the crystal's structure and ground state.", "A real form can lie above another if it is made at high pressure or temperature. DFT can also misrank two forms, as r²SCAN puts rutile above anatase, and hcp Co above bcc.", "The gap of a halide in r²SCAN is typically 25 to 35% too narrow, by our tests."], "caution": "Some of these results are doubtful; see the notes after them.", "values": {"host_band_gap_eV": 10.02, "stable_charges": [1, 0, -1], "transition_levels": [{"charges": "+1/0", "above_valence_band_eV": 0.84, "below_conduction_band_eV": 9.18}, {"charges": "0/-1", "above_valence_band_eV": 2.35, "below_conduction_band_eV": 7.67}], "formation_energy_with_fermi_level_at_valence_band_top_eV": {"+1": 1.46, "0": 2.3, "-1": 4.65}, "formation_energy_with_fermi_level_in_mid_gap_eV": -0.36, "growth_for_these_energies": {"favours_the_defect": "most", "chemical_potentials_from_elements_at_0_K_eV": {"F": -1.09}, "in_equilibrium_with": ["F₂ gas at 1000 K and 1 bar"]}, "opposite_growth": {"chemical_potentials_from_elements_at_0_K_eV": {"F": -5.95}, "in_equilibrium_with": ["elemental Y"], "adds_to_formation_energy_eV": 4.86}, "unpaired_electrons": {"+1": 0, "0": 1, "-1": 0}, "capture_of_a_carrier": {"charge_before": 0, "captures": "electron", "zero_phonon_line_eV": 7.67, "relaxation_energy_eV": 2.62, "mean_phonon_energy_meV": null, "huang_rhys_factor": null, "classical_barrier_to_nonradiative_capture_eV": null, "emission_peak_if_radiative_eV": 5.05, "emission_width_at_300_K_eV": 1.03}}, "structure": {"cell": {"a": 6.765, "c": 6.95}, "sites": [["Y", "6f", 0.3458, 0, 0.25], ["F", "2a", 0, 0, 0.25], ["F", "4d", "1/3", "2/3", 0.1822], ["F", "12g", 0.0675, 0.3742, 0.9211]], "relaxed_in": "r²SCAN", "starting_structure": "a calculated one from the Materials Project"}, "ground_state": {"method": "r²SCAN", "program": "our DFT code", "energy_above_hull_meV_per_atom": 27, "magnetic_order": "none"}, "notes_on_the_results": {"notes": ["Aligned by the mean electrostatic potential, HSE06's valence-band top lies 1.08 eV below r²SCAN's, and its conduction-band bottom 0.48 eV above r²SCAN's, whose gap is 8.46 eV with the supercell's settings. Unless it is said below, a deep level stays put while those edges move, so its depth changes by that edge's shift.", "The formation energies and levels are from single points in our DFT code with r²SCAN, at the same k-point, on the structures that VASP relaxed: the perfect cell's and the defect's at charges of +1, 0 and −1. The elements' energies are our DFT code's too, as the chemical potentials are. The structures, the spins, the orbitals that decide which states count and the relaxation that follows a capture are VASP's. So are r²SCAN's own gap and band edges above, and the energy by which the perfect crystal traps a carrier, which therefore compares only roughly with the energies here.", "At a charge of −1, it has 7 F at 2.26 to 2.70 Å and 3 Y at 2.29 to 2.48 Å, and 2 F atoms have moved 0.6 to 0.8 Å away from it. At a charge of 0, with one unpaired electron and 91% of the atoms' spin on two F, it has 1 F at 1.87 Å, and one F atom has moved 0.9 Å away from it. At a charge of +1, it has 2 F at 1.72 to 1.99 Å, and one F atom has moved 1.0 Å away from it.", "From its element at 0 K, whatever else that would form, it costs 1.09 eV less.", "At a charge of 0 the defect can capture an electron from the conduction-band bottom, which frees 7.67 eV. The atoms then move, and give 2.62 eV to phonons, so the emission peaks at 5.05 eV. Of that relaxation, 0.68 eV is the correction for the cell's size, mostly for the ions' polarisation beyond it. The motion and its forces are only those within the cell. By the forces that set off that motion, the phonons' mean energy is 60 meV, and so the Huang–Rhys factor is 44. That makes the band 0.93 eV wide at half its height in the cold, and 1.03 eV at 300 K. The two states' parabolas cross 2.4 eV up, which is the classical barrier to capture without light. Any error in HSE06's gap passes into these energies. The atoms' path between the two charges isn't known, so the phonons' energy, the Huang–Rhys factor and the barrier can't be trusted. The electron is taken from its band's edge, though by this method it first traps itself in this crystal, by 1.18 eV, which would lower the zero-phonon line by as much. In our tests in GaN, this method's emission peaks were 0.15 to 0.9 eV too low.", "At a charge of −1 at least one starting structure didn't settle, or rearranged the whole cell, and is left out.", "F₂ is taken as no richer than at 1000 K and 1 bar, and all else is at 0 K. With the Fermi level less than 5.37 eV below the conduction-band bottom its energy is below zero, so it would form until it had pushed the Fermi level back.", "The level (+1/0) lies inside r²SCAN's own valence band, and would leave the gap if it moved with that edge to HSE06's. By this method, the last hole at a charge of +1 is bound hardly more deeply, if at all, than one that traps itself in the perfect crystal, which gains 1.73 eV with its self-interaction avoided. So it may belong or pass to the host, and that charge may not be stable. Each charge's spin was chosen at a k-point that splits degenerate levels, and in PBEsol unless another came close there, so a higher one may be the true one. Only its likeliest places were calculated, so a lower one may have been missed. Only the nearest neighbours are listed, so longer bonds may be left out. HSE06 often makes so wide a gap too narrow, by a few tenths of an eV or, in the widest, by over 2 eV, so levels may lie further from one edge or both than is given, and one just inside the true gap may be missed. The edges' error also passes into the formation energies of charged states, and of those with a shallow or localised carrier.", "The remaining notes are on the crystal's structure and ground state.", "The crystal lies 27 meV per atom above another structure of this formula, a measured one (COD 4124705) in space group Pnma."]}, "run_times": {"this_property": ["Our DFT code, r²SCAN single point, 5 runs: from 8 s (24 atoms, 48 k-points) to 33 s (73 atoms, 1 k-point, spin-polarised) on 4 vCPUs (Intel Xeon), summing to 93 s.", "Our DFT code, HSE06 single point (24 atoms, 18 k-points): 24 s on 16 vCPUs (AMD EPYC).", "Our DFT code, r²SCAN single point with band energies (24 atoms, 5×5×5 k-mesh, bands at 4 k-points): 8 s on 4 vCPUs (AMD EPYC 9R45).", "Our DFT code, r²SCAN DFPT Γ-point phonons, permittivity and Born charges with their ground state (24 atoms, 48 k-points, further k-points of its own for the field's response): 49 s on 16 vCPUs (AMD EPYC).", "pydefect, finite-size charge corrections, 14 runs: 2 to 4 s each on 4 vCPUs (AMD EPYC), summing to 41 s.", "Its runs, timed or not, include those on the perfect crystal, and any on an element, but not those behind its hull of competing phases."]}}